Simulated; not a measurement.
{"series": "F between two crystals of Cu(111)", "what_changes": "its amount", "about": "These values are gathered from the members' own records, and the series may have further members that aren't given here. A pair of members is compared in the methods that have both. The methods disagree on it if two put it in opposite orders, each by more than any stated margin, and it's otherwise too close to tell if one is within that margin. Signs are counted likewise. A percentage is null where the mean size is within the margin. Agreement between methods doesn't show that they're right.", "quantities": [{"quantity": "the specific resistance at 300 K, in fΩ m²", "methods_and_checks": ["Landauer transmission at zero bias between perfect leads, by plane-wave DFT, with every method on one structure. The value is 1/G − (1/G₁ + 1/G₂)/2, where G₁ and G₂ are the ballistic conductances of the two leads alone. A join with foreign atoms is in the lowest form that was found with the conductors' faces free to rearrange, and not as a process would leave it. Leads of one conductor are aligned or twinned, so their clean join has no ordinary grain boundary and little or no resistance, whereas two conductors' has its own. Its values can differ twofold between nearly tied forms, or between repeats. This method missed its lab check. On sharp joins of 27 pairs of elemental metals, the main method differed from the resistances measured in cold, mostly sputtered multilayers by a factor of 1.8 on average, with 16 too high, and several off by over threefold. A magnet counted by a quarter of the sum of its two spins' resistances. Without the 4 pairs that mix most in those samples the mean factor was 1.6. Where two pairs' measurements differ by over 75%, it ordered them rightly 83% of the time. Through a layer of h-BN it was many orders of magnitude under the one measurement, whose transferred sheet may not have been in clean contact. We found no usable measurement for a conducting liner, a residue or a compound's join."], "members": [{"member": "about 3 F atoms per nm²", "note": "It has 3.0 per nm². From the bottom up, the repeat's layers of atoms around the F are 12 Cu / 12 Cu / 11 Cu + 1 F / 11 Cu + 1 F / 12 Cu / 12 Cu, with 2.1, 2.1, 2.1, 2.1 and 2.1 Å between their mean heights. The plane there that the fewest bonds between the leads' atoms cross has 86% as many as in the lower crystal, counting a bond as fading from 2.6 to 2.91 Å. Other forms, in r²SCAN: 0.278 (0.00 J/m² higher) and 0.324 (0.01 J/m² higher).", "r²SCAN": 0.25, "PBEsol": 0.247, "LAK": 0.255}, {"member": "about 7.5 F atoms per nm²", "note": "It has 7.5 per nm². From the bottom up, the repeat's layers of atoms around the F are 12 Cu / 12 Cu / 7 Cu + 5 F / 12 Cu / 12 Cu, with 2.0, 2.1, 2.1 and 2.0 Å between their mean heights. The plane there that the fewest bonds between the leads' atoms cross has 57% as many as in the lower crystal, counting a bond as fading from 2.6 to 2.91 Å. Other forms, in r²SCAN: 1.11 (0.00 J/m² higher) and 1.12 (0.02 J/m² higher).", "r²SCAN": 1.11, "PBEsol": 1.05, "LAK": 1.14}, {"member": "about 12 F atoms per nm²", "note": "It has 12.0 per nm². From the bottom up, the repeat's layers of atoms around the F are 12 Cu / 12 Cu / 8 F / 12 Cu / 12 Cu, with 2.0, 1.8, 1.8 and 2.0 Å between their mean heights. One plane there is crossed by no bond of under 2.91 Å between the leads' atoms. Other forms, in r²SCAN: 7.69 (0.01 J/m² higher) and 7.68 (0.01 J/m² higher).", "r²SCAN": 7.28, "PBEsol": 5.75, "LAK": 8.0}], "agreement": {"margin": 0.02, "all methods": {"on_each_member's_sign": {"agree": 3, "disagree": 0}, "on_each_pair's_order": {"agree": 3, "disagree": 0}}, "PBEsol against r²SCAN": {"on_each_member's_sign": {"agree": 3, "disagree": 0}, "on_each_pair's_order": {"agree": 3, "disagree": 0}, "mean_difference": -0.531, "mean_absolute_difference_as_percent_of_the_mean_size": 18.4, "mean_absolute_difference_in_changes_between_members_as_percent_of_their_mean_size": 21.7}, "LAK against r²SCAN": {"on_each_member's_sign": {"agree": 3, "disagree": 0}, "on_each_pair's_order": {"agree": 3, "disagree": 0}, "mean_difference": 0.252, "mean_absolute_difference_as_percent_of_the_mean_size": 8.7, "mean_absolute_difference_in_changes_between_members_as_percent_of_their_mean_size": 10.2}}}, {"quantity": "the least work of separation that was found, with the foreign atoms free to take either face, in J/m²", "methods_and_checks": ["Plane-wave DFT, at 0 K, with the other methods as single points. A join with foreign atoms is in the lowest form that was found with the conductors' faces free to rearrange, and not as a process would leave it. Leads of one conductor are aligned or twinned, so their clean join has no ordinary grain boundary and little or no resistance, whereas two conductors' has its own. Its values can differ twofold between nearly tied forms, or between repeats. The work of separation is the least that was found for a cut at the join, with the foreign atoms free to take any place on either face, so a fast crack may need more. The leads' atoms only relax after each such move, though that can rebuild a face. None comes from or goes to the bulk on parting, so the faces keep any vacancies of the join. Works of adhesion missed our lab check, on 12 similar pairs, nearly all with Cu. Clean cells at 0 K differed from the measurements, most of which were made hot, by 99% of their size on average (10 too high)."], "members": [{"member": "about 3 F atoms per nm²", "note": "It has 3.0 per nm². From the bottom up, the repeat's layers of atoms around the F are 12 Cu / 12 Cu / 11 Cu + 1 F / 11 Cu + 1 F / 12 Cu / 12 Cu, with 2.1, 2.1, 2.1, 2.1 and 2.1 Å between their mean heights. The plane there that the fewest bonds between the leads' atoms cross has 86% as many as in the lower crystal, counting a bond as fading from 2.6 to 2.91 Å. On parting, 1 Cu of the leads moved by over 1 Å (up to 2.6), and the work includes whatever that rebuilding gains.", "r²SCAN": 2.35, "PBEsol": 2.46, "RPBE": 1.5}, {"member": "about 7.5 F atoms per nm²", "note": "It has 7.5 per nm². From the bottom up, the repeat's layers of atoms around the F are 12 Cu / 12 Cu / 7 Cu + 5 F / 12 Cu / 12 Cu, with 2.0, 2.1, 2.1 and 2.0 Å between their mean heights. The plane there that the fewest bonds between the leads' atoms cross has 57% as many as in the lower crystal, counting a bond as fading from 2.6 to 2.91 Å. On parting, 1 Cu of the leads moved by over 1 Å (up to 2.7), and the work includes whatever that rebuilding gains.", "r²SCAN": 1.47, "PBEsol": 1.47, "RPBE": 0.62}, {"member": "about 12 F atoms per nm²", "note": "It has 12.0 per nm². From the bottom up, the repeat's layers of atoms around the F are 12 Cu / 12 Cu / 8 F / 12 Cu / 12 Cu, with 2.0, 1.8, 1.8 and 2.0 Å between their mean heights. One plane there is crossed by no bond of under 2.91 Å between the leads' atoms.", "r²SCAN": 0.87, "PBEsol": 0.69, "RPBE": 0.22}], "agreement": {"margin": 0.05, "all methods": {"on_each_member's_sign": {"agree": 3, "disagree": 0}, "on_each_pair's_order": {"agree": 3, "disagree": 0}}, "PBEsol against r²SCAN": {"on_each_member's_sign": {"agree": 3, "disagree": 0}, "on_each_pair's_order": {"agree": 3, "disagree": 0}, "mean_difference": -0.0233, "mean_absolute_difference_as_percent_of_the_mean_size": 6.2, "mean_absolute_difference_in_changes_between_members_as_percent_of_their_mean_size": 19.6}, "RPBE against r²SCAN": {"on_each_member's_sign": {"agree": 3, "disagree": 0}, "on_each_pair's_order": {"agree": 3, "disagree": 0}, "mean_difference": -0.783, "mean_absolute_difference_as_percent_of_the_mean_size": 50.1, "mean_absolute_difference_in_changes_between_members_as_percent_of_their_mean_size": 13.5}}}]}